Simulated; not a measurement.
{"formula": "BaCo4InO7", "space_group": "P1", "property": "a calculation that gave no result", "of": {"calculation": "the dielectric response"}, "method": {"name": "the dielectric response, for the crystal as relaxed in r²SCAN+U (U = 2.3 eV on Co)", "program": "dft"}, "notes": ["Perturbation theory here doesn't take r²SCAN+U with spin. So this calculation moves atoms for the vibrations and the Born charges, and takes the electronic permittivity from HSE06, or failing that from PBEsol. It also repeats the whole in PBEsol, for comparison.", "The remaining notes are on the crystal's structure and ground state.", "In our tests on oxides, the gap in r²SCAN with a U missed measured ones by 0.5 eV on average, and was about as often too wide as too narrow.", "r²SCAN+U can choose the wrong magnetic order, or give one to a crystal that really has none.", "With a U, an order of the d orbitals can distort a crystal far more than it really does."], "caution": "The crystal's structure or ground state is in some doubt; see the notes after the results.", "structure": {"cell": {"a": 6.215, "b": 6.236, "c": 10.156, "alpha": 90.29, "beta": 90.16, "gamma": 119.88}, "sites": [["Ba", "1a", 0, 0, 0], ["Ba", "1a", 0.3281, 0.6735, 0.5052], ["Co", "1a", 0.0117, 0.498, 0.8145], ["Co", "1a", 0.3216, 0.1593, 0.3152], ["Co", "1a", 0.4831, 0.9994, 0.8149], ["Co", "1a", 0.5051, 0.5236, 0.8196], ["Co", "1a", 0.6574, 0.3375, 0.5647], ["Co", "1a", 0.6698, 0.3347, 0.0654], ["Co", "1a", 0.8175, 0.6835, 0.3151], ["Co", "1a", 0.8534, 0.1817, 0.3157], ["In", "1a", 0.3238, 0.6789, 0.1246], ["In", "1a", 0.9985, 0.9971, 0.6232], ["O", "1a", 0.0056, 0.4437, 0.0039], ["O", "1a", 0.1391, 0.8365, 0.2319], ["O", "1a", 0.154, 0.8232, 0.7419], ["O", "1a", 0.1833, 0.3711, 0.2665], ["O", "1a", 0.1983, 0.3478, 0.7405], ["O", "1a", 0.3219, 0.1103, 0.5026], ["O", "1a", 0.4469, 0.0005, 0.0033], ["O", "1a", 0.541, 0.5504, 0.0022], ["O", "1a", 0.6609, 0.8676, 0.2483], ["O", "1a", 0.664, 0.3473, 0.7592], ["O", "1a", 0.6709, 0.3354, 0.2595], ["O", "1a", 0.6879, 0.8545, 0.7612], ["O", "1a", 0.7731, 0.6719, 0.5034], ["O", "1a", 0.8685, 0.2032, 0.5024]], "relaxed_in": "r²SCAN+U (U = 2.3 eV on Co)", "starting_structure": "a calculated one from the Materials Project"}, "ground_state": {"method": "r²SCAN+U", "program": "dft", "energy_above_hull_meV_per_atom": 17, "magnetic_order": "ferrimagnetic"}, "notes_on_the_results": {"notes": ["It was stopped before it finished.", "The remaining notes are on the crystal's structure and ground state.", "The crystal's relaxation moved far from the starting structure.", "The crystal's relaxation began in space group P6_3mc with 26 atoms in the primitive cell, and didn't keep that symmetry.", "Its opposed Co moments are equal, as in an antiferromagnet, and it counts as ferrimagnetic only because no symmetry relates their sites."]}, "run_times": {"this_calculation": ["r²SCAN+U finite-difference Γ-point phonons with their ground state, unfinished (26 atoms, 75 k-points, spin-polarised): 5.0 h on 16 vCPUs (AMD EPYC)."]}}